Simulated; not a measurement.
{"formula": "KTl2SbCl6", "space_group": "R3", "property": "band gap", "method": {"name": "HSE06, without phonons or spin–orbit coupling, but for the values that name the coupling", "program": "dft", "known_error": "In our tests on ten halides of Tl or Pb, HSE06 without spin–orbit coupling missed the measured gap by 0.3 eV on average, either way."}, "notes": ["The change that spin–orbit coupling makes to the gap is from HSE06 made self-consistent with it.", "In our tests on five halides of Tl or Pb, HSE06's gap with the coupling was 0.4 to 1.0 eV narrower than the measured one.", "Coordinates of k are in the reciprocal axes of the conventional cell."], "caution": "The crystal's structure or ground state is in some doubt; see the notes after the results.", "structure": {"cell": {"a": 7.883, "c": 17.391}, "sites": [["K", "3a", 0, 0, 0], ["Tl", "3a", 0, 0, 0.2358], ["Tl", "3a", 0, 0, 0.7524], ["Sb", "3a", 0, 0, 0.5142], ["Cl", "9b", 0.033, 0.761, 0.6066], ["Cl", "9b", 0.0643, 0.3308, 0.1079]], "relaxed_in": "r²SCAN+rVV10", "starting_structure": "a calculated one from the Alexandria database"}, "values": {"band_gap_eV": 3.91, "gap_type": "direct", "valence_top_at": "zone-boundary point k = (0, 0, 1.5)", "conduction_bottom_at": "zone-boundary point k = (0, 0, 1.5)", "least_direct_gap_eV": 3.91, "band_gap_with_spin_orbit_eV": 3.75, "least_direct_gap_with_spin_orbit_eV": 3.75}, "ground_state": {"method": "r²SCAN+rVV10", "program": "dft", "energy_above_hull_meV_per_atom": 47, "band_gap_eV": 3.34, "band_gap_with_spin_orbit_eV": 3.17, "magnetic_order": "none"}, "notes_on_the_results": {"notes": ["The remaining notes are on the crystal's structure and ground state.", "The crystal's relaxation moved far from the starting structure."]}, "run_times": {"this_property": ["HSE06 single point with band energies, 2 runs (10 atoms): 8 s (16 k-points, bands at 1 k-point) and 45 s (3×3×3 k-mesh, bands at 3 k-points) on 16 vCPUs.", "HSE06+SOC single point with band energies (10 atoms, 16 k-points, bands at 1 k-point): 2.1 min on 16 vCPUs (Intel Xeon).", "Together these used 47 vCPU-minutes."]}}